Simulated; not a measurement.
{"material": "amorphous SiO₂/largely crystalline HfO₂ with an oxide layer of 75% Mg and 25% Pr", "family": "dipole layers between amorphous silica and largely crystalline hafnia", "design": {"dopant": "Mg", "codopant": "Pr", "share": 25}, "added_cations_1e14_per_cm2": {"Mg": 5.44, "Pr": 1.81}, "method": "Learned potentials made this structure. NEP89 quenched the two films, and PET-MAD relaxed them, and then, with every mass set to 25 u, melted the middle of the stack at 5000 K, held it at 3200 K for 4.5 ps, cooled it to 1400 K in 9 ps and then to 100 K, and relaxed it. r²SCAN in our DFT code at 500 eV (PAW, Γ point, dipole correction) then relaxed it for up to 12 steps, towards 0.12 eV/Å. Atoms tagged 0 stayed where the potentials put them, and those tagged 2 moved as one body. The undoped stacks' and crystalline oxides' values were calculated beforehand in our DFT code, with the same PAW files. A threshold shift is the vacuum step of a blank, which is the same stack with a layer of HfO₂, less this stack's. The learned potential is poor for open 4f shells, so it melted La in place of Pr, and only the DFT relaxation tells the two apart. There Pr is trivalent, with its 4f electrons held in the core, so their levels are left out of the gap.", "check_against_measurements": "This method missed its check: for six elements, differences between mean shifts were 0.32 V off, where 0.25 was allowed and predicting no change gives 0.44. That supports a large change's direction, and not its size. The other quantities are unchecked. No measured shift was compared for Pr.", "limits": "There is no silicon channel, gate metal or fixed charge, and the layer was put at the interface by hand. The potentials have no explicit long-range electrostatics. PET-MAD's energies favour large dipoles more than r²SCAN's do, so it probably exaggerates differences between layers. The slab's free faces can set its gap. The melt's height is fixed by an assumed volume for each oxide, which the added thickness mostly repeats.", "note": "This is one small glass. Its step scatters from glass to glass by 0.6 to 1.2 V, depending on the layer, so only the mean of many is a prediction. A state's shares are as our DFT code divides it among the atoms, and another division would give other shares.", "caution": "Some of these results are doubtful; see the notes after them.", "zero_of_the_shifts": "The blank only adds HfO₂ to HfO₂, which should shift nothing, yet its vacuum step lies 0.26 ± 0.05 V from that of the stack with no layer, for an unknown cause. So the zero of these shifts is unsure by about that much, and those from the blank were mostly more negative than the measured ones.", "threshold_shift_of_all_cells_V": {"mean": -0.412, "standard_error": 0.072, "cells": 128, "mean_from_the_stack_with_no_layer": -0.147}, "r2SCAN": {"vacuum_step_hafnia_less_silica_eV": -0.98, "slab_gap_eV": 4.5, "highest_filled_state_shares": {"Si": 0.0, "O": 0.96, "Hf": 0.04, "Pr": 0.0, "Mg": 0.0}, "lowest_empty_state_shares": {"Si": 0.08, "O": 0.59, "Hf": 0.07, "Pr": 0.17, "Mg": 0.09}, "threshold_shift_V": -0.499, "largest_force_left_eV_per_angstrom": 0.038, "dopants": {"Mg": {"effective_coordination_number": 4.17, "oxygen_bond_angstrom": 2.011, "share_of_its_oxygens_on_Si": 0.75, "share_of_its_oxygens_on_Hf": 0.33}, "Pr": {"effective_coordination_number": 5.73, "oxygen_bond_angstrom": 2.419, "share_of_its_oxygens_on_Si": 0.7, "share_of_its_oxygens_on_Hf": 0.5}}, "Si_O_Si_bridges": 41, "oxygens_on_one_Si": 15, "O_O_bonds": 0}, "structure_from_the_learned_potentials": {"cell_angstrom": [10.5, 10.5, 28.0], "elements": "Si O Si O O O O O O Si O O Si O O O Si O O O Si O O O Si O O O O O Si O Si Si Si Si Si Si O O O O O Si Si O O O Si O O Si O Si Si O O Si O Si O O O O Si O O O O O Si O O Hf O O O O O O O O Hf Hf O Hf O O Hf O O O O O O O O O Hf Hf Hf Hf Hf Hf Hf O Hf O O O O O Hf Hf Hf Hf O O O Hf O O O Hf O O O Hf O O O O O Hf Hf O O O O Hf O Hf O O Pr Mg O O O Mg O O O Mg O Mg Mg Pr O Mg O", "tags": "00101001100001000111111100000101000011100011011011010110011001000110111021122122111211212121211222121211122111121121221122221122221212211212122111111111111111111", "positions_angstrom": [[4.132, 8.754, 5.841], [2.688, 8.373, 5.139], [9.918, 2.046, 13.293], [7.721, 10.191, 6.202], [8.584, 2.065, 12.326], [3.812, 10.216, 6.449], [1.936, 1.716, 5.96], [5.042, 1.76, 10.005], [3.449, 8.723, 12.401], [5.612, 3.394, 6.553], [0.353, 2.418, 8.049], [10.269, 0.332, 6.556], [8.254, 7.881, 8.377], [9.572, 3.076, 10.181], [8.756, 3.938, 7.812], [3.432, 5.638, 8.26], [9.342, 2.672, 8.643], [2.567, 2.061, 10.817], [3.596, 6.102, 12.934], [7.145, 3.288, 10.327], [6.772, 5.432, 13.297], [4.72, 4.344, 10.475], [9.209, 4.816, 11.822], [1.452, 6.224, 9.864], [0.407, 1.832, 6.511], [3.043, 1.366, 8.229], [9.001, 9.326, 8.359], [4.945, 4.82, 6.13], [0.233, 7.231, 5.461], [9.428, 8.617, 14.575], [9.237, 6.753, 5.899], [3.637, 7.586, 9.946], [8.638, 3.799, 6.185], [2.546, 6.866, 8.884], [3.883, 5.871, 6.704], [1.753, 7.31, 5.987], [2.536, 5.047, 13.511], [8.364, 3.489, 11.37], [3.512, 10.172, 10.158], [9.83, 2.774, 5.684], [2.514, 5.866, 5.809], [5.71, 3.415, 8.157], [2.489, 0.858, 13.231], [9.685, 3.635, 15.927], [7.04, 8.724, 5.983], [7.105, 3.94, 12.792], [10.254, 0.685, 14.011], [8.46, 1.379, 8.165], [5.62, 3.28, 9.766], [10.457, 2.555, 16.826], [4.424, 7.41, 6.729], [8.041, 7.984, 14.115], [5.634, 8.903, 5.179], [6.968, 7.794, 11.29], [2.268, 2.192, 12.423], [9.16, 6.843, 7.522], [8.917, 5.226, 5.472], [3.53, 1.247, 9.78], [7.847, 7.496, 9.932], [3.354, 1.25, 6.661], [6.888, 8.104, 7.505], [1.091, 5.409, 12.908], [7.098, 3.296, 5.888], [4.581, 2.198, 6.149], [8.854, 0.055, 7.315], [7.808, 1.308, 15.304], [3.008, 3.498, 13.13], [1.863, 7.658, 7.606], [7.806, 8.43, 12.516], [6.311, 6.394, 11.969], [4.046, 8.877, 10.936], [8.114, 7.74, 5.236], [9.227, 1.549, 22.806], [6.251, 1.465, 16.5], [0.14, 4.856, 18.533], [6.418, 1.547, 22.857], [9.228, 5.052, 22.804], [8.22, 10.012, 17.167], [1.488, 3.298, 21.045], [3.983, 8.548, 22.807], [5.441, 8.558, 18.903], [0.531, 6.954, 17.205], [1.655, 8.647, 17.403], [0.022, 10.296, 22.433], [5.521, 3.62, 16.955], [4.19, 3.345, 18.681], [3.978, 1.554, 22.802], [5.408, 5.064, 19.05], [7.855, 1.549, 21.334], [8.116, 8.524, 19.2], [4.019, 6.797, 20.848], [5.35, 2.065, 14.856], [9.234, 8.55, 22.807], [8.159, 1.578, 19.129], [5.608, 6.748, 17.093], [3.975, 5.052, 22.808], [6.417, 5.047, 22.858], [4.013, 3.305, 20.848], [6.824, 5.145, 17.596], [5.272, 6.798, 22.433], [6.899, 8.507, 17.413], [2.607, 5.05, 21.332], [9.402, 3.161, 18.783], [9.61, 6.802, 18.695], [4.262, 6.821, 18.761], [6.738, 3.299, 21.044], [0.025, 6.798, 22.429], [0.092, 4.931, 15.679], [8.336, 3.801, 16.844], [5.542, 10.096, 16.892], [2.876, 10.428, 17.33], [9.264, 3.297, 20.85], [1.682, 5.262, 17.15], [1.601, 1.484, 17.647], [7.855, 5.049, 21.333], [4.345, 10.32, 18.698], [9.267, 10.297, 20.849], [1.168, 5.049, 22.855], [8.15, 6.769, 17.3], [9.446, 10.276, 18.74], [1.168, 1.547, 22.861], [6.424, 8.55, 22.859], [6.741, 10.298, 21.041], [5.268, 3.299, 22.431], [5.696, 5.314, 14.481], [0.219, 1.529, 19.093], [6.743, 6.8, 21.047], [5.275, 10.297, 22.432], [1.491, 10.299, 21.045], [4.018, 10.295, 20.85], [9.431, 3.252, 14.352], [9.268, 6.8, 20.847], [3.038, 6.869, 17.134], [2.61, 8.55, 21.333], [2.604, 1.549, 21.334], [2.906, 1.616, 19.242], [2.848, 5.112, 19.051], [1.494, 6.8, 21.039], [2.883, 8.529, 19.132], [0.018, 3.297, 22.433], [0.35, 10.34, 17.014], [7.86, 8.549, 21.334], [1.175, 8.547, 22.856], [6.781, 8.259, 15.096], [1.405, 9.403, 13.518], [9.256, 10.421, 15.548], [5.325, 1.607, 18.497], [0.669, 2.637, 12.456], [0.147, 8.622, 18.938], [4.34, 5.99, 11.166], [8.109, 6.268, 13.919], [2.822, 5.105, 15.149], [2.681, 3.24, 17.195], [9.852, 5.237, 13.704], [2.256, 8.584, 15.352], [6.997, 2.193, 13.753], [4.477, 3.781, 15.183], [4.294, 7.361, 14.973], [8.115, 4.933, 19.199], [0.462, 5.015, 10.951], [5.686, 8.71, 10.926]]}, "structure_after_r2SCAN": {"cell_angstrom": [10.5, 10.5, 28.0], "elements": "Si O Si O O O O O O Si O O Si O O O Si O O O Si O O O Si O O O O O Si O Si Si Si Si Si Si O O O O O Si Si O O O Si O O Si O Si Si O O Si O Si O O O O Si O O O O O Si O O Hf O O O O O O O O Hf Hf O Hf O O Hf O O O O O O O O O Hf Hf Hf Hf Hf Hf Hf O Hf O O O O O Hf Hf Hf Hf O O O Hf O O O Hf O O O Hf O O O O O Hf Hf O O O O Hf O Hf O O Pr Mg O O O Mg O O O Mg O Mg Mg Pr O Mg O", "tags": "00101001100001000111111100000101000011100011011011010110011001000110111021122122111211212121211222121211122111121121221122221122221212211212122111111111111111111", "positions_angstrom": [[4.132, 8.754, 5.841], [2.688, 8.373, 5.139], [9.951, 2.006, 13.06], [7.721, 10.191, 6.202], [8.608, 2.043, 12.118], [3.812, 10.216, 6.449], [1.936, 1.716, 5.96], [5.142, 1.637, 9.929], [3.577, 8.691, 12.371], [5.612, 3.394, 6.553], [0.353, 2.418, 8.049], [10.269, 0.332, 6.556], [8.254, 7.881, 8.377], [9.66, 3.146, 10.137], [8.756, 3.938, 7.812], [3.432, 5.638, 8.26], [9.342, 2.672, 8.643], [2.675, 2.076, 10.741], [3.64, 6.063, 12.706], [7.238, 3.228, 10.174], [6.788, 5.403, 13.149], [4.786, 4.188, 10.53], [9.194, 4.895, 11.675], [1.452, 6.225, 9.845], [0.407, 1.832, 6.511], [3.043, 1.366, 8.229], [9.001, 9.326, 8.359], [4.945, 4.82, 6.13], [0.233, 7.231, 5.461], [9.518, 8.54, 14.368], [9.237, 6.753, 5.899], [3.672, 7.572, 9.9], [8.638, 3.799, 6.185], [2.546, 6.866, 8.884], [3.883, 5.871, 6.704], [1.753, 7.31, 5.987], [2.576, 5.036, 13.309], [8.381, 3.534, 11.278], [3.506, 10.132, 10.125], [9.83, 2.774, 5.684], [2.514, 5.866, 5.809], [5.71, 3.415, 8.157], [2.546, 0.829, 13.114], [9.764, 3.636, 15.63], [7.04, 8.724, 5.983], [7.14, 3.922, 12.606], [10.289, 0.61, 13.704], [8.46, 1.379, 8.165], [5.68, 3.18, 9.741], [10.553, 2.557, 16.501], [4.424, 7.41, 6.729], [8.108, 7.94, 13.938], [5.634, 8.903, 5.179], [6.986, 7.778, 11.197], [2.321, 2.168, 12.326], [9.16, 6.843, 7.522], [8.917, 5.226, 5.472], [3.597, 1.202, 9.743], [7.877, 7.428, 9.884], [3.354, 1.25, 6.661], [6.888, 8.104, 7.505], [1.139, 5.339, 12.678], [7.098, 3.296, 5.888], [4.581, 2.198, 6.149], [8.854, 0.055, 7.315], [7.87, 1.275, 14.963], [3.052, 3.458, 13.064], [1.863, 7.658, 7.606], [7.871, 8.421, 12.365], [6.313, 6.389, 11.848], [4.107, 8.856, 10.884], [8.114, 7.74, 5.236], [9.31, 1.545, 22.448], [6.338, 1.4, 16.211], [0.21, 4.84, 18.212], [6.501, 1.542, 22.499], [9.311, 5.047, 22.446], [8.22, 10.06, 16.854], [1.571, 3.294, 20.687], [4.066, 8.543, 22.45], [5.512, 8.547, 18.596], [0.597, 6.936, 16.897], [1.699, 8.645, 17.092], [0.105, 10.292, 22.075], [5.63, 3.556, 16.657], [4.291, 3.316, 18.334], [4.061, 1.55, 22.444], [5.481, 5.054, 18.702], [7.938, 1.544, 20.976], [8.192, 8.508, 18.844], [4.102, 6.793, 20.49], [5.377, 1.985, 14.596], [9.316, 8.545, 22.449], [8.231, 1.584, 18.774], [5.666, 6.75, 16.769], [4.058, 5.047, 22.45], [6.5, 5.043, 22.5], [4.096, 3.3, 20.49], [6.88, 5.136, 17.239], [5.355, 6.794, 22.075], [6.949, 8.498, 17.102], [2.689, 5.045, 20.974], [9.483, 3.159, 18.444], [9.657, 6.789, 18.344], [4.342, 6.818, 18.422], [6.821, 3.294, 20.686], [0.108, 6.794, 22.071], [0.155, 4.94, 15.387], [8.411, 3.795, 16.523], [5.563, 10.053, 16.563], [2.922, 10.414, 16.985], [9.347, 3.293, 20.492], [1.766, 5.277, 16.85], [1.68, 1.482, 17.303], [7.938, 5.044, 20.975], [4.395, 10.292, 18.352], [9.35, 10.292, 20.491], [1.251, 5.044, 22.497], [8.215, 6.764, 16.938], [9.513, 10.284, 18.392], [1.25, 1.543, 22.503], [6.507, 8.545, 22.501], [6.824, 10.293, 20.683], [5.35, 3.294, 22.073], [5.708, 5.262, 14.311], [0.298, 1.522, 18.754], [6.826, 6.795, 20.689], [5.358, 10.292, 22.074], [1.574, 10.294, 20.687], [4.1, 10.291, 20.492], [9.506, 3.236, 14.079], [9.35, 6.795, 20.489], [3.102, 6.906, 16.825], [2.693, 8.545, 20.975], [2.687, 1.544, 20.976], [2.982, 1.615, 18.886], [2.926, 5.092, 18.694], [1.577, 6.796, 20.681], [2.954, 8.538, 18.801], [0.101, 3.293, 22.076], [0.388, 10.345, 16.678], [7.942, 8.544, 20.976], [1.257, 8.542, 22.498], [6.824, 8.276, 14.849], [1.41, 9.38, 13.255], [9.303, 10.401, 15.254], [5.405, 1.561, 18.187], [0.728, 2.599, 12.264], [0.203, 8.623, 18.595], [4.392, 5.913, 10.972], [8.122, 6.235, 13.764], [2.861, 5.173, 14.926], [2.813, 3.21, 16.806], [9.913, 5.289, 13.504], [2.248, 8.533, 15.057], [6.973, 2.111, 13.459], [4.445, 3.677, 14.952], [4.307, 7.363, 14.686], [8.184, 4.947, 18.842], [0.456, 4.88, 10.782], [5.744, 8.729, 10.802]]}, "notes_on_the_results": {"known_limit": "Where our DFT code holds a lanthanide's 4f shell in the core, it uses pslibrary's PAW files with an added f projector. That projector was set by agreement with VASP, so a repeat in VASP isn't wholly independent. "}, "run_times": ["melt and quench of 2 cells with the learned potential PET-MAD, 64 runs (161 atoms): 2,188 to 4,863 s each on 4 vCPUs (AMD EPYC, Intel Xeon).", "r²SCAN relaxation in our DFT code, 128 runs (161 atoms): 121 to 919 s each on 16 vCPUs (AMD EPYC, Intel Xeon).", "HSE06 single point in our DFT code, 4 runs (161 atoms): 596 to 662 s each on 16 vCPUs (AMD EPYC)."]}